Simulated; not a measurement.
{"formula": "Nd2Rh3Ge5", "space_group": "Ibam", "property": "electric field gradients and quadrupole couplings", "method": {"name": "r²SCAN", "program": "our DFT code", "known_error": "In our tests on 74 crystals, none a known magnet or with a U, 83 quadrupole couplings lay typically 10% from the measured ones, but small ones can be far off, and in four salts with nearly degenerate d orbitals Fe's Mössbauer splittings were mostly 1.6 to 3 times too large."}, "notes": ["The gradients are for atoms at rest. Vzz is the tensor's principal value of largest size. A coupling is the size of eQVzz/h, for the isotope's tabulated quadrupole moment Q (Stone, IAEA, INDC(NDS)-0833, 2021). A site's number counts its element's sites in the structure's order.", "The gradients are those of the magnetic state, whose order, uneven filling of the orbitals or slight distortion can give a site a gradient or an asymmetry that the structure's symmetry forbids. Where it makes a site's atoms differ, the largest is given. An NQR line leaves out the hyperfine field of that order, which would split it.", "In our tests on five metals of lanthanides with 4f in the core, each relaxed in both codes, our DFT code's and VASP's gradients at atoms other than the lanthanide and Pt differed by up to a quarter, and small ones and their asymmetries by more.", "Any hyperfine field from the 4f moments of Nd is left out.", "The remaining notes are on the crystal's structure and ground state.", "Nd is calculated as trivalent, with its 4f electrons held in the core, so their moment and levels are left out. Its PAW file is pslibrary's, regenerated with an added f projector that was set by agreement with VASP."], "caution": "Some of these results are doubtful; see the notes after them.", "values": {"sites": {"Nd": {"Vzz_1e21_V_per_m2": null}, "Rh1": {"Vzz_1e21_V_per_m2": -4.14, "asymmetry": 0.12}, "Rh2": {"Vzz_1e21_V_per_m2": -2.5, "asymmetry": 0.87}, "Ge1": {"Vzz_1e21_V_per_m2": 6.56, "asymmetry": 0.05, "Vzz_axis": "along c", "isotope": "73Ge", "quadrupole_coupling_size_MHz": 31.1, "highest_NQR_line_MHz": 5.18}, "Ge2": {"Vzz_1e21_V_per_m2": 8.21, "asymmetry": 0.83, "Vzz_axis": "at 70° to its shortest bond (to Rh)", "isotope": "73Ge", "quadrupole_coupling_size_MHz": 38.9, "highest_NQR_line_MHz": 6.12}, "Ge3": {"Vzz_1e21_V_per_m2": -10.5, "asymmetry": 0.02, "Vzz_axis": "at 26° to its shortest bond (to Rh)", "isotope": "73Ge", "quadrupole_coupling_size_MHz": 49.6, "highest_NQR_line_MHz": 8.27}}}, "structure": {"cell": {"a": 10.092, "b": 12.023, "c": 6.048}, "sites": [["Nd", "8j", 0.2311, 0.3673, 0], ["Rh", "4a", 0, 0, 0.25], ["Rh", "8j", 0.1069, 0.6404, 0], ["Ge", "4b", 0.5, 0, 0.25], ["Ge", "8g", 0, 0.2235, 0.25], ["Ge", "8j", 0.1589, 0.1, 0]], "relaxed_in": "r²SCAN", "starting_structure": "a measured one from the Crystallography Open Database"}, "ground_state": {"method": "r²SCAN", "program": "our DFT code", "energy_above_hull_meV_per_atom": 0, "magnetic_order_without_4f_moments": "antiferromagnetic", "kind_of_order_is_decided_in_this_method": false}, "notes_on_the_results": {"notes": ["In 10²¹ V/m², Vzz comes out as −2.56 (asymmetry 0.25) at Nd. That isn't given as a value, since the 4f electrons are frozen as a round shell, which leaves out their own gradient.", "By Löwdin's projections, Ge1's p orbital along the axis of Vzz holds 0.86 electrons, and the two across it 0.99 each on average; Ge2's p orbital along the axis of Vzz holds 0.83 electrons, and the two across it 0.98 each on average; Ge3's p orbital along the axis of Vzz holds 1.05 electrons, and the two across it 0.89 each on average. These counts move charge from anions to cations, so they compare only between sites with like neighbours, and to about 0.03 electron. In our tests an imbalance of under 0.2 electron followed the gradient poorly.", "At Rh1 and Rh2, a coarser mesh of k-points may change the gradient by up to a quarter, or by 0.04 × 10²¹ V/m² where it is small.", "Where the asymmetry is near 1, Vzz's sign and axis say little.", "The remaining notes are on the crystal's structure and ground state.", "The crystal's relaxation began in space group C2/c with 20 atoms in the primitive cell, and ended within 0.03 Å of the higher symmetry of space group Ibam.", "The magnetic order is undecided, since the lowest states are too close to rank with confidence. DFT often gives a metal weak moments, outside its 4f shells, that the real one lacks, so this one's may not be real. In the real crystal, ordered 4f spins can induce such weak moments, and set their order."]}, "run_times": {"this_property": ["Our DFT code, r²SCAN single point with electric field gradients, 2 runs (40 atoms, spin-polarised): 5.6 min (84 k-points) and 31 min (162 k-points) on 16 vCPUs (AMD EPYC).", "Our DFT code, r²SCAN single point (40 atoms, 128 k-points, spin-polarised): 17 min on 16 vCPUs (Intel Xeon).", "Together these used 14 vCPU-hours."]}}